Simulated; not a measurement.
{"formula": "Pb2Ac2O7", "space_group": "Fd-3m", "property": "refractive index and optical absorption", "method": {"name": "r²SCAN by independent particles, moved to HSE06's gap, without excitons, local fields, phonons or spin–orbit coupling", "program": "dft", "known_error": "In our tests on 54 crystals with direct gaps over 1.2 eV, it missed the refractive index measured below the gap by 3% on average, while Abbe numbers were about a quarter too high, and absorption near the edge was often only half the measured."}, "notes": ["If p, d or f levels of Pb form a band edge, spin–orbit coupling mixes them, which can brighten a weak or forbidden transition, though not one that parity forbids.", "The onsets share the error of HSE06's gap. In our tests on 150 semiconductors to which it gave 1 to 4 eV, HSE06 missed the measured gap by 0.3 eV on average, and was up to about 1 eV too narrow in ionic ones.", "The remaining notes are on the crystal's structure and ground state.", "The gap in r²SCAN is typically 20 to 30% too narrow, by our tests."], "caution": "Some of these results are doubtful; see the notes after them.", "structure": {"origin_choice": 2, "cell": {"a": 11.219}, "sites": [["Pb", "16c", 0, 0, 0], ["Ac", "16d", 0.5, 0.5, 0.5], ["O", "8b", 0.375, 0.375, 0.375], ["O", "48f", 0.3346, 0.125, 0.125]], "relaxed_in": "r²SCAN", "starting_structure": "a calculated one from the Alexandria database"}, "values": {"refractive_index_at_long_wavelengths": 2.2, "electronic_permittivity": 4.82, "refractive_index_at_589_nm": 2.35, "abbe_number": null, "onset_of_direct_absorption_at_1_per_μm_eV": 2.39, "onset_above_band_gap_eV": 0.63, "onset_of_direct_absorption_at_10_per_μm_eV": 3.15, "direct_absorption_at_589_nm_per_μm": 0.011, "efficiency_of_an_ideal_solar_cell_0.5_μm_thick_by_direct_absorption_percent": 10.2}, "ground_state": {"method": "r²SCAN", "program": "dft", "energy_above_hull_meV_per_atom": 0, "magnetic_order": "none"}, "notes_on_the_results": {"notes": ["Every transition is moved up by 0.66 eV, which makes the least direct gap 1.77 eV, as in HSE06. That is also its band gap.", "The transition across r²SCAN's least direct gap, at Γ, is forbidden or nearly so: its Kane energy 2|p|²/m is under 0.01 eV. The first transition at that point whose mean Kane energy is 1 eV or more lies 0.56 eV higher.", "Direct absorption that is under 1 per μm, but can still matter in a thick piece, begins at the least direct gap of 1.77 eV.", "Up to 9 eV, the mean ε₂, smoothed by 0.1 eV, has 6 peaks, of which the lowest in energy and the most prominent are 3.3 at 3.9 eV, 3.8 at 4.7 eV, 3.7 at 5.8 eV and 4.4 at 7.6 eV.", "Light of 589 nm lies above the direct gap, so the index there is the real part of a complex one, which we haven't tested and which can change fast with the wavelength. The index rises by 0.2315 from 656 to 486 nm, for an Abbe number of 5.9, which doesn't count, since the crystal absorbs at or near those wavelengths.", "Sunlight (AM1.5G) offers 20.5 mA/cm² above the band gap of 1.77 eV, of which a film 500 nm thick on a mirror, with no reflection at its front, absorbs 7.7. With only the radiative loss of a perfect absorber with that gap, a film's efficiency would be 10.2%."]}, "run_times": {"this_property": ["HSE06 single point with band energies (22 atoms, 3×3×3 k-mesh, bands at 3 k-points): 48 s on 32 vCPUs (Intel Xeon).", "r²SCAN single point with independent-particle optics, 2 runs (22 atoms, 4×4×4 k-mesh): 26 s (1 k-point for the optics, 78 empty bands) and 4.9 min (121 empty bands, k·p interpolation between the k-points) on 4 vCPUs (Intel Xeon).", "Together these used 47 vCPU-minutes."]}}